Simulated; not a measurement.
{"series": "The resistance of the Σ9 (11 11 -1)/(-1-11)[1-10] asymmetric tilt boundary in cubic conductors", "what_changes": "the conductor, and with it any crystal structure and the boundary's lowest form, such as which element lies on its plane", "about": "These values are gathered from the members' own records, and the series may have further members that aren't given here. A pair of members is compared in the methods that have both. The methods disagree on it if two put it in opposite orders, each by more than any stated margin, and it's otherwise too close to tell if one is within that margin. Signs are counted likewise. A percentage is null where the mean size is within the margin. Agreement between methods doesn't show that they're right.", "quantities": [{"quantity": "the specific resistance at 300 K, in fΩ m²", "methods_and_checks": [{"for": ["Cu (fcc)", "Al (fcc)", "Rh (fcc)"], "about": "Landauer transmission from plane-wave DFT, in r²SCAN, PBEsol and LAK (the meta-GGA of Lebeda, Aschebrock and Kümmel), across one flat, ordered boundary that r²SCAN relaxed from potentials' proposals. The resistance leaves out the perfect crystals' ballistic one. This method missed its lab check. As a share of what measured polycrystals show for each boundary crossed, which is itself uncertain by up to twofold, the median resistance of clean coincidence boundaries was about 90% in Al, 20% in Cu and 20% in Ni. Against less certain measurements it was about 50% in Au and 80% in Mo. Aluminium's coherent twin resisted 9 times as much as in its one measurement, in each of two programs. Earlier studies by this method missed too, as real boundaries in bulk metals resisted more than the calculated ones."}, {"for": ["Ir (fcc)"], "about": "Landauer transmission from plane-wave DFT, in r²SCAN, PBEsol, LAK (the meta-GGA of Lebeda, Aschebrock and Kümmel) and PBEsol+SOC (with spin–orbit coupling), across one flat, ordered boundary that r²SCAN relaxed from potentials' proposals. The resistance leaves out the perfect crystals' ballistic one. This method missed its lab check. As a share of what measured polycrystals show for each boundary crossed, which is itself uncertain by up to twofold, the median resistance of clean coincidence boundaries was about 90% in Al, 20% in Cu and 20% in Ni. Against less certain measurements it was about 50% in Au and 80% in Mo. Aluminium's coherent twin resisted 9 times as much as in its one measurement, in each of two programs. Earlier studies by this method missed too, as real boundaries in bulk metals resisted more than the calculated ones."}], "members": [{"member": "Cu (fcc)", "r²SCAN": 0.234, "PBEsol": 0.233, "LAK": 0.24}, {"member": "Al (fcc)", "r²SCAN": 0.432, "PBEsol": 0.374, "LAK": 0.444}, {"member": "Ir (fcc)", "note": "In the transmission's longer slab r²SCAN leaves a force of 0.11 eV/Å on a relaxed atom.", "r²SCAN": 0.594, "PBEsol": 0.577, "LAK": 0.627, "PBEsol+SOC": 0.621}, {"member": "Rh (fcc)", "note": "In the transmission's longer slab r²SCAN leaves a force of 0.10 eV/Å on a relaxed atom.", "r²SCAN": 0.4, "PBEsol": 0.408, "LAK": 0.386}], "agreement": {"margin": 0.02, "all methods": {"on_each_member's_sign": {"agree": 4, "disagree": 0}, "on_each_pair's_order": {"agree": 5, "disagree": 1}}, "PBEsol against r²SCAN": {"on_each_member's_sign": {"agree": 4, "disagree": 0}, "on_each_pair's_order": {"agree": 5, "disagree": 1}, "mean_difference": -0.017, "mean_absolute_difference_as_percent_of_the_mean_size": 5.1, "mean_absolute_difference_in_changes_between_members_as_percent_of_their_mean_size": 19.2}, "LAK against r²SCAN": {"on_each_member's_sign": {"agree": 4, "disagree": 0}, "on_each_pair's_order": {"agree": 6, "disagree": 0}, "mean_difference": 0.00925, "mean_absolute_difference_as_percent_of_the_mean_size": 3.9, "mean_absolute_difference_in_changes_between_members_as_percent_of_their_mean_size": 13.2}}}]}